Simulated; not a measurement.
{"formula": "CaAg7Zn5", "space_group": "Imm2", "property": "Bader charges", "method": {"name": "r²SCAN, with Bader's analysis of the density", "program": "our DFT code", "known_error": "In our tests on over 100 crystals, our DFT code's and VASP's mean charges of an element differed by 0.01 e in the median, and by about 0.3 e at most, in perchlorates, where our DFT code's match a calculation with all the electrons."}, "notes": ["Sites are numbered by element in the order of the structure's list, and are given only where an element's atoms differ by 0.05 e or more.", "A Bader charge is not an oxidation state: in a salt it's usually smaller, and in an alloy it also counts how the atoms share the space.", "Our own script averages the atoms' charges, and gives any maximum of the density on a bond between two like atoms of a non-metal or metalloid to those atoms.", "Electrons between the atoms, as in an electride, count as an atom's unless the density has a maximum there."], "values": {"mean_charges_e": {"Ca": 1.43, "Ag": -0.28, "Zn": 0.1}, "charges_of_unlike_sites_e": {"Ag1": -0.29, "Ag2": -0.17, "Ag3": -0.32, "Ag4": -0.36, "Ag5": -0.22, "Zn1": 0.05, "Zn2": 0.12}, "mean_basin_volumes_Å3": {"Ca": 14.0, "Ag": 19.4, "Zn": 14.4}}, "structure": {"cell": {"a": 5.184, "b": 9.223, "c": 9.28}, "sites": [["Ca", "2a", 0, 0, 0], ["Ag", "2a", 0, 0, 0.3463], ["Ag", "2a", 0, 0, 0.6502], ["Ag", "2b", 0, 0.5, 0.2805], ["Ag", "4d", 0, 0.2906, 0.5064], ["Ag", "4d", 0, 0.3484, 0.0017], ["Zn", "2b", 0, 0.5, 0.7285], ["Zn", "8e", 0.2502, 0.2529, 0.7542]], "relaxed_in": "r²SCAN", "starting_structure": "a calculated one from the Alexandria database"}, "ground_state": {"method": "r²SCAN", "program": "our DFT code", "energy_above_hull_meV_per_atom": 2, "magnetic_order": "none"}, "run_times": {"this_property": ["Our DFT code, r²SCAN single point with Bader charges (13 atoms, 384 k-points): 21 s on 16 vCPUs (AMD EPYC)."]}}